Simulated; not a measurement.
{"formula": "MnPd4Te", "space_group": "C2/m", "property": "orbital make-up of the electronic states", "method": {"name": "r²SCAN, with Löwdin's projections of the states", "program": "our DFT code", "known_error": "In our tests on 61 crystals, our DFT code and VASP agreed within 0.05 eV on a centre and 1 point on a share nine times in ten, but another choice of orbitals often changes a share by 10 to 60% of itself, and typically moves a centre by 0.1 eV, or by 0.3 for an early metal's d and 0.7 for a metal's p."}, "notes": ["Our DFT code projects the states on free atoms' orbitals, made orthogonal by Löwdin's method, and our own script averages over energy, so counts and shares are approximate.", "A shell's centre is the mean energy of the middle 80% of its filled states, over all its element's atoms, and its marks are the means around their 10% and 90% points. Its count includes its share of the bonds, so a formally empty shell has one too.", "Energies are from the Fermi level, and states are counted down to −12 eV, or −17 for Te 5s and Te 5p. A shell may have gaps between its marks, so its centre is a mean and needn't be a level. Weight in a distant band can pull a mark far out, and the centre too.", "Densities of states are of both spins, and are converged to about 5%, except beside narrow peaks and in dips. Those at the Fermi level are averaged over about 0.1 eV, so beside a steep edge they take in its tail.", "The rest of the states lies in shells that aren't named, such as most elements' outer s, or in no orbital, as between the atoms. Most metals' empty p shells aren't projected on, so their neighbours' counts and shares take in part of that weight.", "These states are calculated without spin–orbit coupling, which would split Te 5p.", "The remaining notes are on the crystal's structure and ground state.", "r²SCAN can give a metal moments that are too large, or that the real one lacks, and can choose the wrong order."], "caution": "The crystal's structure or ground state is in some doubt; see the notes after the results.", "values": {"filled_shells": {"Mn 3d": {"electrons_per_atom": 5.4, "centre_eV": -3.38, "lower_mark_eV": -4.8, "upper_mark_eV": -1.6}, "Pd 4d": {"electrons_per_atom": 9.4, "centre_eV": -2.85, "lower_mark_eV": -4.8, "upper_mark_eV": -1.1}, "Te 5s": {"electrons_per_atom": 1.7, "centre_eV": -12.69, "lower_mark_eV": -13.5, "upper_mark_eV": -4.1}, "Te 5p": {"electrons_per_atom": 4.0, "centre_eV": -5.34, "lower_mark_eV": -7.0, "upper_mark_eV": -1.0}}, "states_at_the_fermi_level_per_eV_per_atom": 0.37, "mean_states_per_eV_per_atom_in_ranges_from_the_fermi_level": {"−1.5 to 0 eV": 0.97, "−0.3 to 0 eV": 0.42, "0 to 0.3 eV": 0.37, "0 to 1.5 eV": 0.38}, "shares_at_the_fermi_level_percent": {"Pd 4d": 44, "Te 5p": 19, "Mn 3d": 9, "Te 5s": 3, "the rest": 24}, "states_at_the_fermi_level_per_eV_per_atom_of_its_element": {"Mn 3d": 0.2, "Pd 4d": 0.24, "Te 5s": 0.071, "Te 5p": 0.43}}, "structure": {"cell": {"a": 4.745, "b": 8.723, "c": 4.782, "beta": 102.08}, "sites": [["Mn", "2a", 0, 0, 0], ["Pd", "4g", 0, 0.3369, 0], ["Pd", "4h", 0, 0.1607, 0.5], ["Te", "2d", 0, 0.5, 0.5]], "relaxed_in": "r²SCAN", "starting_structure": "a calculated one from the Alexandria database"}, "ground_state": {"method": "r²SCAN", "program": "our DFT code", "energy_above_hull_meV_per_atom": 88, "magnetic_order": "antiferromagnetic"}, "notes_on_the_results": {"notes": ["Within 1.5 eV of the Fermi level the density of states, per eV and atom and averaged over about 0.1 eV, is highest (1.82) at −1.25 eV. Within 1.5 eV of the Fermi level it is lowest (0.32) at +0.40 eV.", "The remaining notes are on the crystal's structure and ground state.", "The crystal's relaxation moved far from the starting structure.", "The crystal's relaxation began in space group P2_1/c with 12 atoms in the primitive cell, and ended within 0.03 Å of the higher symmetry of space group C2/m."]}, "run_times": {"this_property": ["Our DFT code, r²SCAN single point with density of states (48 atoms, 4×4×4 k-mesh, 448-point k-mesh for the density of states, spin-polarised): 9.2 min on 16 vCPUs (AMD EPYC)."]}}